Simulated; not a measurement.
{"property": "local vibrational modes of a defect", "host": "germanium", "formula": "Ge", "defect": "N on a site of Ge paired with Sn on a site of Ge", "symbol": "N_Ge–Sn_Ge", "charge": "-1", "space_group_of_the_host": "Fd-3m", "series": ["Local modes of N on a site of Ge paired with another defect, in germanium", "Local modes of N_Ge–Sn_Ge in germanium, by charge", "Local modes of N_Ge–Sn_Ge(-1) across hosts"], "method": "Every value is calculated by DFT, and not measured, in the plane-wave PAW program VASP 6.6.1, and is in the meta-GGA r²SCAN unless it's under another method's name. The cell has 64 sites, on the measured lattice (at 298 K, doi:10.1107/S0021889875010965), with a shifted 2×2×2 k-mesh, a cutoff of 500 eV and the PAW files Ge_d, N_GW_new and Sn_d. Its charge has a uniform background, and its forces no correction for that. Each run began with a rough one in PBEsol, from neutral atoms, whose mismatch in charge can set off a BRMIX warning there. The form and spin that it starts from were the lowest at this charge in HSE06, in a search of many sites, shapes and spins in our DFT code, on an earlier build, in which this charge is stable for some Fermi levels. That leaves out states whose carrier spreads into the host's bands. Such a search misses a lower form in about 4% of cases. r²SCAN relaxed that start, and moved the light atom (N#1) by ±0.02 Å along three axes. The other force constants began as the perfect supercell's in r²SCAN, with guessed springs for new bonds. Those that a local mode needs were then calculated, by further moves along it, until at least 95% of it lay along calculated moves. That analysis is by our own code. To compare methods, r²SCAN, the screened hybrid HSE06 and the GGAs PBEsol and RPBE were each set to relax the defect in a cell of 64 sites with one k-point, and to move it there along the highest of those modes, up to three (only the highest of a degenerate set), allowing for a small change in their shape. All keep that one lattice. Each method's own would change its values. There is no dispersion term, spin–orbit coupling, temperature or zero-point expansion of the lattice.", "lab_check": "For modes of heavier atoms, r²SCAN passed a check against 45 measured lines in semiconductors, with none in an oxide. It found no mode for one. Its harmonic values of the rest were 2.0% off on average and 9% at worst, and its changes between defects in one host were 8% off, with the right sign in 269 of the 270 that were over 3%. HSE06 was about 2% off, and PBEsol and RPBE 3 to 4% too low. Over both H and heavier atoms, 45 isotope shifts were 4.6% off. Most of the measured lines were read in abstracts, reviews and tables, and no mode in a gap of the host's bands was among them.", "known_error": "No larger cell was tried in this host. In silicon, a cell of this size with this k-mesh mostly gave wavenumbers up to 3% lower than one of 216 sites, and another structure for H beside Pt or Ag. Harder PAW files at 950 eV changed 115 defects' modes by 0.5% on average and 7% at most. Moving every atom changed three defects' by at most 0.2%. A mode near a band's edge can count as local in one cell and not in another, and one can be missed if it's weakly localised, above all in a gap, or if it lies mostly on a displaced neighbour. Under 1,000 cm⁻¹ HSE06's values, which come from its forces, are now and then rough. ", "definitions": "A local mode here lies outside the perfect crystal's phonon bands (over 1% above their top, or in a gap and 2.5% clear of them), and has at least 30% of its kinetic energy on the light atoms and their neighbours. The defect's other atoms may have modes of their own, which are given apart, and only where they were calculated and lie over 2% above the bands. The point group is that of the atoms within about 3 Å of the defect, to 0.05 Å. Modes that it makes degenerate are given as one, at their mean, since the cell's shape and its k-points can split them, and can lower the point group too. Wavenumbers are harmonic unless they're called anharmonic, and are for each element's commonest isotope. Whether a mode shows in infrared absorption or Raman scattering isn't calculated. A light atom's force constants and own wavenumbers are with every other atom held, along its three principal axes, and aren't lines of a spectrum. Its quartiles are those of the wavenumbers among which its kinetic energy along that axis is shared once all atoms move. Inside the host's bands these are rough, since they rest mostly on the perfect crystal's force constants, and are no sharp lines. A small v is a vacancy.", "notes": ["In the search r²SCAN preferred a somewhat different structure, so in r²SCAN this one may be metastable."], "structure_in_r²SCAN": {"shape": "One N lies 0.95 Å from a 4-fold site of Ge, with 2 Ge at 1.91 Å and 1 Sn at 2.15 Å. One Sn lies 0.45 Å from a 4-fold site of Ge, with 1 N at 2.15 Å and 4 Ge at 2.64 to 3.36 Å. Those two atoms are 2.15 Å apart.", "point_group": "Cs", "atoms_Å": {"N#1": "0.000 0.000 0.000", "Ge#2": "0.862 -1.558 -0.695", "Ge#3": "-1.558 0.862 -0.695", "Sn#4": "0.741 0.741 1.873"}, "largest_force_left_eV/Å": 0.008}, "electrons_in_r²SCAN": {"net_spin_μB": 0, "least_gap_within_one_spin_at_the_k_point_eV": 0.5, "energies_of_other_net_spins_above_it_unrelaxed_with_64_sites_and_one_k_point_eV": {"2 μB": 0.59}}, "top_of_the_host's_phonon_bands_in_r²SCAN": "297 cm⁻¹, from the force constants of a perfect cell of 216 sites.", "local_modes": [{"r²SCAN_wavenumber_cm⁻¹": 626, "degeneracy": 1, "lies": "111% above the host's phonon bands", "shares_of_its_kinetic_energy": {"N#1": 0.92, "Ge#2": 0.04, "Ge#3": 0.04}, "moves_for_a_longest_of_1": {"N#1": "0.71 -0.71 0.00", "Ge#2": "-0.05 0.07 0.03", "Ge#3": "-0.07 0.05 -0.03"}, "changes_of_bonds_with_those_moves": {"N#1–Ge#3": 0.99, "N#1–Ge#2": -0.99}, "direction_of_N#1's_move": "0° from a ⟨110⟩ direction", "isotopes_in_r²SCAN": [{"change": "¹⁵N in place of ¹⁴N at N#1", "wavenumber_cm⁻¹": 606, "shift_cm⁻¹": -19.4}], "by_method_with_64_sites_and_one_k_point_cm⁻¹": {"r²SCAN": 623, "HSE06": 649, "PBEsol": 607, "RPBE": 601}, "methods'_range_as_%_of_their_mean": 7.8}, {"r²SCAN_wavenumber_cm⁻¹": 542, "degeneracy": 1, "lies": "83% above the host's phonon bands", "shares_of_its_kinetic_energy": {"N#1": 0.92, "Sn#4": 0.03, "Ge#2": 0.02, "Ge#3": 0.02}, "moves_for_a_longest_of_1": {"N#1": "-0.36 -0.36 -0.86", "Ge#2": "-0.01 0.05 0.05", "Ge#3": "0.05 -0.01 0.05", "Sn#4": "0.02 0.02 0.05"}, "changes_of_bonds_with_those_moves": {"N#1–Ge#3": -0.5, "N#1–Ge#2": -0.5, "N#1–Sn#4": 1.06}, "direction_of_N#1's_move": "24° from a ⟨111⟩ direction", "isotopes_in_r²SCAN": [{"change": "¹⁵N in place of ¹⁴N at N#1", "wavenumber_cm⁻¹": 525, "shift_cm⁻¹": -16.9}], "by_method_with_64_sites_and_one_k_point_cm⁻¹": {"r²SCAN": 532, "HSE06": 553, "PBEsol": 493, "RPBE": 492}, "methods'_range_as_%_of_their_mean": 11.7}], "light_atoms_in_r²SCAN": [{"atom": "N#1", "neighbours_Å": {"Ge#3": 1.911, "Ge#2": 1.911, "Sn#4": 2.147}, "principal_axes": [{"axis": "0.71 -0.71 0.00", "force_constant_eV/Å²": 18.6, "own_wavenumber_cm⁻¹": 601, "quartiles_cm⁻¹": [630, 630, 630]}, {"axis": "0.36 0.36 0.86", "force_constant_eV/Å²": 14.1, "own_wavenumber_cm⁻¹": 523, "quartiles_cm⁻¹": [540, 540, 540]}, {"axis": "0.61 0.61 -0.51", "force_constant_eV/Å²": 1.59, "own_wavenumber_cm⁻¹": 176, "quartiles_cm⁻¹": [170, 180, 180]}]}], "bonds_by_method_with_64_sites_and_one_k_point_Å": {"mean from N#1 to Ge#3 and Ge#2": {"r²SCAN": 1.915, "HSE06": 1.902, "PBEsol": 1.915, "RPBE": 1.927}}, "host_crystal": {"primitive_cell_Å": ["0.0000 2.8289 -2.8289", "-2.8285 -2.8288 0.0000", "0.0000 2.8289 2.8289"], "supercell_matrices": {"64 sites": [[2, 4, 2], [2, 0, 2], [2, 0, -2]]}}, "run_times": ["r²SCAN relaxation, force constants and local modes, in VASP, in the small cell, on a 2×2×2 k-mesh (64 atoms): 4,705 s on 32 vCPUs (Intel Xeon).", "r²SCAN relaxation and displacements, in VASP, in the small cell (64 atoms): 1,832 s on 16 vCPUs (AMD EPYC).", "HSE06 relaxation and displacements, in VASP, in the small cell (64 atoms): 3,292 s on 32 vCPUs (Intel Xeon).", "PBEsol relaxation and displacements, in VASP, in the small cell (64 atoms): 980 s on 16 vCPUs (AMD EPYC).", "RPBE relaxation and displacements, in VASP, in the small cell (64 atoms): 1,593 s on 16 vCPUs (AMD EPYC).", "r²SCAN single point at another spin, in VASP, in the small cell (64 atoms): 227 s on 32 vCPUs (AMD EPYC)."]}